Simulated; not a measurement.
{"formula": "Ni6CuGa5", "space_group": "Cmmm", "property": "orbital make-up of the electronic states", "method": {"name": "r²SCAN, with Löwdin's projections of the states", "program": "our DFT code", "known_error": "In our tests on 61 crystals, our DFT code and VASP agreed within 0.05 eV on a centre and 1 point on a share nine times in ten, but another choice of orbitals often changes a share by 10 to 60% of itself, and typically moves a centre by 0.1 eV, or by 0.3 for an early metal's d and 0.7 for a metal's p."}, "notes": ["Our DFT code projects the states on free atoms' orbitals, made orthogonal by Löwdin's method, and our own script averages over energy, so counts and shares are approximate.", "A shell's centre is the mean energy of the middle 80% of its filled states, over all its element's atoms, and its marks are the means around their 10% and 90% points. Its count includes its share of the bonds, so a formally empty shell has one too.", "Energies are from the Fermi level, and states are counted down to −12 eV, or −17 for Ga 4s and Ga 4p. A shell may have gaps between its marks, so its centre is a mean and needn't be a level. Weight in a distant band can pull a mark far out, and the centre too.", "Densities of states are of both spins, and are converged to about 5%, except beside narrow peaks and in dips. Those at the Fermi level are averaged over about 0.1 eV, so beside a steep edge they take in its tail.", "The rest of the states lies in shells that aren't named, such as most elements' outer s, or in no orbital, as between the atoms. Most metals' empty p shells aren't projected on, so their neighbours' counts and shares take in part of that weight."], "structure": {"cell": {"a": 3.975, "b": 11.965, "c": 5.926}, "sites": [["Ni", "4k", 0, 0, 0.2646], ["Ni", "8n", 0, 0.3297, 0.2459], ["Cu", "2b", 0.5, 0, 0], ["Ga", "2c", 0.5, 0, 0.5], ["Ga", "4i", 0, 0.1574, 0], ["Ga", "4j", 0, 0.1684, 0.5]], "relaxed_in": "r²SCAN", "starting_structure": "a calculated one from the Alexandria database"}, "values": {"filled_shells": {"Ni 3d": {"electrons_per_atom": 8.9, "centre_eV": -2.1, "lower_mark_eV": -3.9, "upper_mark_eV": -0.9}, "Cu 3d": {"electrons_per_atom": 9.7, "centre_eV": -3.07, "lower_mark_eV": -4.3, "upper_mark_eV": -1.5}, "Ga 4s": {"electrons_per_atom": 1.1, "centre_eV": -7.77, "lower_mark_eV": -10.8, "upper_mark_eV": -4.0}, "Ga 4p": {"electrons_per_atom": 2.5, "centre_eV": -4.63, "lower_mark_eV": -9.0, "upper_mark_eV": -1.4}}, "states_at_the_fermi_level_per_eV_per_atom": 0.46, "mean_states_per_eV_per_atom_in_ranges_from_the_fermi_level": {"−1.5 to 0 eV": 0.89, "−0.3 to 0 eV": 0.6, "0 to 0.3 eV": 0.43, "0 to 1.5 eV": 0.3}, "shares_at_the_fermi_level_percent": {"Ni 3d": 62, "Ga 4p": 23, "Ga 4s": 4, "Cu 3d": 2, "the rest": 8}, "states_at_the_fermi_level_per_eV_per_atom_of_its_element": {"Ni 3d": 0.58, "Cu 3d": 0.12, "Ga 4s": 0.049, "Ga 4p": 0.26}}, "ground_state": {"method": "r²SCAN", "program": "our DFT code", "energy_above_hull_meV_per_atom": 26, "magnetic_order": "none"}, "notes_on_the_results": {"notes": ["Within 1.5 eV of the Fermi level the density of states, per eV and atom and averaged over about 0.1 eV, is highest (2.28) at the lower end of that range. Within 1.5 eV of the Fermi level it is lowest (0.19) at the upper end of that range."]}, "run_times": {"this_property": ["Our DFT code, r²SCAN single point with density of states (12 atoms, 600 k-points, 3,179-point k-mesh for the density of states): 50 s on 16 vCPUs (AMD EPYC)."]}}